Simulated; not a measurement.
{"formula": "MnFeV4O12", "space_group": "C2", "property": "band gap", "method": {"name": "HSE06, without phonons or spin–orbit coupling", "program": "dft", "known_error": "In our tests on 44 magnetic insulators of 3d metals, HSE06 missed the measured gap, mostly an edge of absorption, by 0.7 eV on average, and was usually too wide."}, "notes": ["The least direct gap is taken within one spin.", "HSE06's band edges were sought on its k-mesh, at points where the ground state's bands lie at or near their edges, and where its own levels pointed to a narrower gap. So a place that symmetry doesn't fix is usually taken from those bands, and is only rough.", "Coordinates of k are in the reciprocal axes of the conventional cell.", "The remaining notes are on the crystal's structure and ground state.", "r²SCAN+U can choose the wrong magnetic order, or give one to a crystal that really has none."], "structure": {"cell": {"a": 10.046, "b": 9.096, "c": 5.819, "beta": 110.56}, "sites": [["Mn", "2a", 0, -0.0004, 0], ["Fe", "2b", 0, 0.8239, 0.5], ["V", "4c", 0.2008, 0.5004, 0.4911], ["V", "4c", 0.2025, 0.3221, 0.9941], ["O", "4c", 0.1189, 0.8346, 0.8891], ["O", "4c", 0.1198, 0.9904, 0.399], ["O", "4c", 0.1374, 0.4165, 0.1986], ["O", "4c", 0.1404, 0.4039, 0.6992], ["O", "4c", 0.1437, 0.6714, 0.4689], ["O", "4c", 0.1508, 0.1493, 0.9745]], "relaxed_in": "r²SCAN+U (U = 1.7 eV on Mn, 2.5 eV on Fe and 1 eV on V)", "starting_structure": "a calculated one from the Materials Project"}, "values": {"band_gap_eV": 1.82, "gap_type": "between opposite spins", "valence_top_at": "zone-boundary point k = (1, 0, −0.5)", "conduction_bottom_at": "near k = (0.76, 0.02, −0.32)", "least_direct_gap_eV": 1.96, "least_direct_gap_at": "near k = (0.96, 0, −0.34)", "sizes_of_the_largest_moments_within_atomic_spheres_μB": {"Mn": 4.13, "Fe": 3.45}}, "ground_state": {"method": "r²SCAN+U", "program": "dft", "energy_above_hull_meV_per_atom": 8, "band_gap_eV": 1.27, "magnetic_order": "ferromagnetic"}, "notes_on_the_results": {"notes": ["The valence top is in the minority spin, and the conduction bottom in the other.", "At their nearest, the two edges' k-points lie 0.21 Å⁻¹ apart."]}, "run_times": {"this_property": ["HSE06 single point with band energies (18 atoms, 36 k-points, bands at 7 k-points, spin-polarised): 98 s on 16 vCPUs (AMD EPYC)."]}}